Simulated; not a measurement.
{"formula": "MgHfCoNi", "space_group": "F-43m", "property": "altermagnetism and spin splitting", "method": {"name": "r²SCAN", "program": "dft", "known_error": "Its classing of a given order agreed with a second analysis for all 137 antiferromagnets in our tests, so it is as sure as the calculated order and structure."}, "notes": ["The values leave out spin–orbit coupling.", "The remaining notes are on the crystal's structure and ground state.", "r²SCAN puts the magnetic metals Cr, Fe and Co too low in energy beside many of their compounds, so one that has been made can seem unstable, most of all where that element is among its competing phases.", "r²SCAN can give a metal moments that are too large, or that the real one lacks, and can choose the wrong order."], "values": {"is_altermagnet": false, "largest_spin_moment_within_a_sphere_μB": 1.39}, "structure": {"cell": {"a": 6.176}, "sites": [["Mg", "4a", 0, 0, 0], ["Hf", "4b", 0.5, 0.5, 0.5], ["Co", "4c", 0.25, 0.25, 0.25], ["Ni", "4d", 0.75, 0.75, 0.75]], "relaxed_in": "r²SCAN", "starting_structure": "a calculated one from the Alexandria database"}, "ground_state": {"method": "r²SCAN", "program": "dft", "energy_above_hull_meV_per_atom": 57, "magnetic_order": "antiferromagnetic"}, "notes_on_the_results": {"notes": ["In the calculated order, spins are opposed in 2/3 of the Co–Co pairs at 4.37 Å and in none at 6.18 Å. The real crystal's pattern can be another.", "It isn't an altermagnet, since a translation takes one spin's atoms to the other's, which makes the two spins' bands the same at every k-point. None of the orders that were searched is one."]}}